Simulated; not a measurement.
{"material": "amorphous Al₂Sr₂O₅ on monolayer WS₂", "family": "amorphous insulators on monolayer channels", "design": {"channel": "WS2", "host": "Sr", "guest": "Al", "share": 0.5, "nitrogen": 0}, "what": "one periodic stack of amorphous Al₂Sr₂O₅ and monolayer WS₂, with two interfaces", "formula": "Al28Sr28W12H8O74S24", "method": "A stack is periodic, with one perfect trigonal prismatic sheet of 12 formula units between the two faces of a film of the insulator. The film was melted and quenched alone by the learned potential PET-MAD, with every mass set to 25 u, and four hydrogens on each face, which extra anions balance (two H₂O in an oxide). Restraints kept it within 21 Å, the anions apart, and each hydrogen on an anion near its face. That potential, with D3's dispersion, laid the sheet on the film and set the stack's height. Then r²SCAN+rVV10 relaxed its atoms for up to about eight steps at Γ, and r²SCAN at one other k-point lined up the sheet and the film's middle by the potentials at their atoms. The insulator's edges are medians over 6 cells of the glass alone, which PET-MAD quenched and r²SCAN relaxed. They are from PBE0 with 1/ε∞ of exact exchange, in one snapshot of PET-MAD's zero-point and 300 K vibrations. The sheet is cut from the 2H crystal, as r²SCAN+rVV10 relaxes that. Its edges are the free sheet's in HSE06, each moved as spin–orbit coupling moves r²SCAN's. The code is our DFT code, but for the crystal, the spin–orbit shifts and the glass's ε∞, which are VASP's.", "check_against_measurements": {"summary": "This method failed its check, against 20 barriers for holes by photoemission on MoS₂ and WS₂ of one or more layers. A change of insulator was 1.31 eV off (root mean square), where 0.5 was allowed and predicting no change gives 1.28. The values were 1.0 eV off, and the worst, one each of TiO₂ and ZnO, 2.5 eV. Three changes of channel on silica were 0.95 eV off, against 0.57. Six conduction edges by internal photoemission were from 0.4 eV too low to 1.4 eV too high. These figures are from before hydrogen was tethered to the anions in the melt. The channel's gap, which the barrier for electrons subtracts, is unchecked, as are the density, the permittivity and the bonds.", "properties": {}}, "caveats": ["The barriers rest on the dipoles of the film's faces, which the potential and the assumed amount of hydrogen set, and the standard errors leave that out. The potential feels no long-range field, and nothing keeps a film unpolarised. So a stack's barriers are for the film's middle, between faces whose own can differ by 2 eV. An insulator that is grown on a sheet may meet it quite differently, and its screening of the sheet's gap isn't included.", "A stack has a gap if r²SCAN gives it over 0.3 eV at its one k-point. The others are averaged in, and the mean is unsound if they are the majority.", "By our own rule, a cell is partly crystallised if its cations' strongest Bragg peak is over half a perfect crystal's. Glassy ones have 0.15 to 0.4 of it, and some lie between.", "The hybrid's gaps of these glasses can miss those of real films by about 2 eV either way. Silica's is 9.9 eV against a measured 8.9 (Afanas'ev and Stesmans, 2000).", "The quick quench leaves defects in some films, such as molecules of water, or silicon with under four anions."], "against_photoemission": "This very pair wasn't compared. In the check's Al₂O₃ on monolayer WS₂, the barrier for holes is 0.32 eV above one group's measured value. This design may miss by another amount.", "this_stack": {"electron_barrier_ev": 3.452, "hole_barrier_ev": 0.6, "r2scan_gap_at_one_k_point_ev": 0.936}, "mean_of_all_stacks": {"electron_barrier_ev": 3.237, "hole_barrier_ev": 0.817, "percent_with_a_gap": 100.0}, "partly_crystallised": false, "strongest_bragg_peak_of_the_cations": 0.257, "closest_pair_across_without_hydrogen": {"atoms": "S–O", "angstrom": 2.56}, "hydrogens_on_no_anion": 0, "oxygens_with_two_or_more_hydrogens": 0, "quench_ps": 14.4, "structure_from_learned_potential": {"lattice_angstrom": [[10.97, 0.0, 0.0], [-5.485, 9.5, 0.0], [0.0, 0.0, 27.351]], "sites_fractional": [["W", 0.1589, 0.6752, 0.062], ["S", 0.825, 0.3417, 0.0054], ["S", 0.8261, 0.3427, 0.1199], ["W", 0.3241, 0.008, 0.0622], ["S", 0.9919, 0.6741, 0.0047], ["S", 0.9914, 0.6755, 0.1182], ["W", 0.1592, 0.1763, 0.0619], ["S", 0.8254, 0.8435, 0.0048], ["S", 0.8271, 0.8429, 0.1188], ["W", 0.3264, 0.5105, 0.0621], ["S", 0.9926, 0.1766, 0.0051], ["S", 0.9942, 0.1769, 0.1196], ["W", 0.492, 0.8417, 0.0631], ["S", 0.1584, 0.5082, 0.005], ["S", 0.1589, 0.5093, 0.1192], ["W", 0.493, 0.3443, 0.0627], ["S", 0.16, 0.0101, 0.0043], ["S", 0.1566, 0.0082, 0.118], ["W", 0.6586, 0.6755, 0.0621], ["S", 0.3271, 0.3434, 0.0054], ["S", 0.325, 0.3446, 0.1187], ["W", 0.828, 0.0107, 0.0626], ["S", 0.4922, 0.677, 0.0052], ["S", 0.4926, 0.6755, 0.1198], ["W", 0.6603, 0.1771, 0.0632], ["S", 0.3266, 0.8425, 0.0053], ["S", 0.3246, 0.8421, 0.1192], ["W", 0.8242, 0.5078, 0.0623], ["S", 0.4923, 0.1762, 0.0065], ["S", 0.4916, 0.1757, 0.1193], ["W", 0.9923, 0.8424, 0.0611], ["S", 0.6584, 0.5083, 0.0049], ["S", 0.6591, 0.5101, 0.1198], ["W", 0.9919, 0.3419, 0.0622], ["S", 0.6598, 0.0093, 0.0069], ["S", 0.6602, 0.0098, 0.12], ["O", 0.1259, 0.0348, 0.2756], ["O", 0.0266, 0.0622, 0.8563], ["Sr", 0.7613, 0.3258, 0.3923], ["Al", 0.6298, 0.9025, 0.6452], ["O", 0.9908, 0.1684, 0.714], ["Al", 0.9446, 0.1803, 0.3425], ["Al", 0.6562, 0.7437, 0.2658], ["O", 0.5322, 0.1189, 0.4415], ["O", 0.1104, 0.9348, 0.6493], ["Al", 0.9989, 0.1577, 0.4302], ["O", 0.3579, 0.8475, 0.4762], ["O", 0.4843, 0.2518, 0.885], ["O", 0.2119, 0.5089, 0.2808], ["O", 0.9482, 0.1447, 0.2761], ["O", 0.8443, 0.1444, 0.4017], ["Al", 0.8755, 0.5919, 0.468], ["Sr", 0.6165, 0.3837, 0.5354], ["Al", 0.3682, 0.4224, 0.6155], ["O", 0.7557, 0.0792, 0.654], ["O", 0.1329, 0.7283, 0.7131], ["Sr", 0.7768, 0.1694, 0.4943], ["Sr", 0.1898, 0.5563, 0.6708], ["O", 0.9185, 0.3265, 0.3263], ["O", 0.4726, 0.3835, 0.656], ["Sr", 0.9309, 0.4226, 0.5822], ["Sr", 0.3362, 0.7711, 0.2901], ["O", 0.7259, 0.6122, 0.4812], ["O", 0.8348, 0.8225, 0.2541], ["Sr", 0.6676, 0.3362, 0.677], ["O", 0.0447, 0.625, 0.3077], ["O", 0.862, 0.2268, 0.9205], ["Sr", 0.3026, 0.1366, 0.6063], ["Sr", 0.2403, 0.309, 0.2708], ["O", 0.7207, 0.0077, 0.8076], ["O", 0.8352, 0.4268, 0.4915], ["O", 0.7527, 0.2846, 0.838], ["O", 0.569, 0.5643, 0.2621], ["O", 0.4148, 0.8541, 0.3737], ["Al", 0.4804, 0.7886, 0.4781], ["O", 0.298, 0.1773, 0.207], ["Sr", 0.9263, 0.9891, 0.7745], ["O", 0.5732, 0.6008, 0.888], ["O", 0.2429, 0.0277, 0.4694], ["O", 0.0469, 0.2537, 0.4827], ["O", 0.4371, 0.7557, 0.7918], ["O", 0.4829, 0.1054, 0.6485], ["O", 0.1943, 0.2946, 0.6314], ["O", 0.9365, 0.3852, 0.6712], ["Al", 0.0777, 0.8562, 0.7085], ["O", 0.5861, 0.8424, 0.284], ["Sr", 0.18, 0.7875, 0.4122], ["O", 0.9796, 0.9808, 0.4388], ["O", 0.4467, 0.299, 0.3122], ["Al", 0.9108, 0.3383, 0.8713], ["Al", 0.4718, 0.6869, 0.7381], ["Sr", 0.7381, 0.1771, 0.2585], ["Al", 0.7689, 0.6711, 0.7627], ["O", 0.3998, 0.3753, 0.5572], ["O", 0.0376, 0.3456, 0.8306], ["O", 0.6098, 0.6534, 0.7418], ["O", 0.4869, 0.4167, 0.4361], ["Sr", 0.6772, 0.6307, 0.657], ["O", 0.1992, 0.659, 0.5894], ["Al", 0.2348, 0.0115, 0.2364], ["O", 0.708, 0.2155, 0.5726], ["O", 0.7606, 0.5164, 0.3196], ["O", 0.8041, 0.5458, 0.6013], ["O", 0.7335, 0.7205, 0.3916], ["Sr", 0.613, 0.1268, 0.9107], ["O", 0.7567, 0.2289, 0.7386], ["O", 0.8946, 0.7884, 0.7195], ["Al", 0.065, 0.9379, 0.4888], ["Sr", 0.3066, 0.4431, 0.4927], ["Al", 0.3948, 0.0199, 0.4873], ["O", 0.8849, 0.9764, 0.3439], ["O", 0.2144, 0.3521, 0.9027], ["Sr", 0.6983, 0.4847, 0.8516], ["O", 0.0196, 0.7571, 0.485], ["Al", 0.4356, 0.1334, 0.3112], ["Al", 0.6024, 0.4393, 0.288], ["O", 0.2596, 0.2857, 0.8122], ["Al", 0.1146, 0.2443, 0.8514], ["O", 0.6523, 0.3589, 0.2394], ["O", 0.7326, 0.8398, 0.6182], ["O", 0.5116, 0.8182, 0.6936], ["O", 0.9411, 0.517, 0.8766], ["Sr", 0.3556, 0.5328, 0.8358], ["O", 0.5033, 0.0439, 0.8023], ["Sr", 0.8996, 0.6356, 0.2323], ["Al", 0.5481, 0.075, 0.5939], ["O", 0.3303, 0.0413, 0.3621], ["Al", 0.9039, 0.866, 0.3865], ["O", 0.4069, 0.5975, 0.6228], ["Al", 0.6926, 0.1515, 0.7941], ["O", 0.0073, 0.9518, 0.5463], ["Al", 0.379, 0.7113, 0.5837], ["Al", 0.6046, 0.5965, 0.4334], ["O", 0.1444, 0.8349, 0.214], ["Sr", 0.7342, 0.8019, 0.5331], ["O", 0.8079, 0.7431, 0.821], ["Al", 0.0412, 0.4685, 0.29], ["Al", 0.9205, 0.6319, 0.3478], ["O", 0.591, 0.1404, 0.3367], ["O", 0.1831, 0.9989, 0.7495], ["O", 0.1044, 0.23, 0.3756], ["Sr", 0.9727, 0.054, 0.6292], ["O", 0.7568, 0.5056, 0.7587], ["O", 0.4389, 0.6798, 0.529], ["O", 0.3117, 0.527, 0.7372], ["Sr", 0.308, 0.2139, 0.4032], ["O", 0.9218, 0.5718, 0.4068], ["Sr", 0.2515, 0.286, 0.722], ["O", 0.5452, 0.8945, 0.8868], ["Sr", 0.0407, 0.7598, 0.5869], ["Sr", 0.769, 0.8777, 0.8826], ["O", 0.3894, 0.0244, 0.2607], ["O", 0.4385, 0.0832, 0.5463], ["Sr", 0.9636, 0.4901, 0.7627], ["Sr", 0.2734, 0.0822, 0.831], ["Al", 0.9508, 0.9838, 0.2832], ["O", 0.0076, 0.8123, 0.3586], ["Sr", 0.6414, 0.88, 0.3807], ["Al", 0.5368, 0.9064, 0.8244], ["O", 0.5113, 0.8954, 0.5974], ["O", 0.9473, 0.4267, 0.2314], ["Al", 0.4735, 0.0294, 0.3852], ["Sr", 0.3831, 0.9391, 0.7197], ["O", 0.4895, 0.6678, 0.4365], ["O", 0.6558, 0.9243, 0.4792], ["Al", 0.8661, 0.2114, 0.6948], ["H", 0.0023, 0.4264, 0.2039], ["H", 0.587, 0.3257, 0.2125], ["H", 0.3684, 0.2049, 0.1821], ["H", 0.1894, 0.8196, 0.1862], ["H", 0.4368, 0.2873, 0.9051], ["H", 0.0108, 0.5863, 0.8977], ["H", 0.5277, 0.5716, 0.9193], ["H", 0.1572, 0.3518, 0.9293]]}, "structure_after_r2scan": {"lattice_angstrom": [[10.97, 0.0, 0.0], [-5.485, 9.5, 0.0], [0.0, 0.0, 27.351]], "sites_fractional": [["W", 0.1731, 0.7004, 0.0592], ["S", 0.8401, 0.3659, 0.0018], ["S", 0.8411, 0.3675, 0.118], ["W", 0.3389, 0.0335, 0.0599], ["S", 0.0054, 0.6983, 0.0017], ["S", 0.0055, 0.7001, 0.1161], ["W", 0.1737, 0.2014, 0.0594], ["S", 0.8391, 0.8678, 0.0019], ["S", 0.8414, 0.8675, 0.1167], ["W", 0.3412, 0.5352, 0.0595], ["S", 0.0061, 0.2014, 0.0019], ["S", 0.0081, 0.2017, 0.1174], ["W", 0.5071, 0.8671, 0.0605], ["S", 0.1732, 0.5335, 0.002], ["S", 0.1737, 0.5347, 0.1168], ["W", 0.5077, 0.3692, 0.0606], ["S", 0.1744, 0.0353, 0.0013], ["S", 0.17, 0.0322, 0.1157], ["W", 0.673, 0.7011, 0.0598], ["S", 0.3428, 0.3686, 0.0027], ["S", 0.3394, 0.3693, 0.1169], ["W", 0.842, 0.0355, 0.0599], ["S", 0.5073, 0.7024, 0.0021], ["S", 0.507, 0.7004, 0.1177], ["W", 0.6759, 0.2023, 0.0605], ["S", 0.3415, 0.8681, 0.0024], ["S", 0.3392, 0.8667, 0.117], ["W", 0.8392, 0.532, 0.06], ["S", 0.5074, 0.2019, 0.0038], ["S", 0.5067, 0.2006, 0.1174], ["W", 0.0066, 0.8672, 0.0584], ["S", 0.6735, 0.5337, 0.0025], ["S", 0.6745, 0.5359, 0.1177], ["W", 0.0057, 0.3669, 0.0596], ["S", 0.6744, 0.034, 0.0038], ["S", 0.6753, 0.0347, 0.1179], ["O", 0.1338, 0.05, 0.2777], ["O", 0.01, 0.039, 0.861], ["Sr", 0.7494, 0.3249, 0.3974], ["Al", 0.6252, 0.8834, 0.6452], ["O", 0.9879, 0.1491, 0.7162], ["Al", 0.9491, 0.1922, 0.3517], ["Al", 0.6665, 0.7659, 0.2664], ["O", 0.5194, 0.1063, 0.4394], ["O", 0.1092, 0.9165, 0.6509], ["Al", 0.9793, 0.1557, 0.4417], ["O", 0.3481, 0.8305, 0.4758], ["O", 0.4689, 0.2337, 0.8854], ["O", 0.214, 0.5214, 0.2845], ["O", 0.9637, 0.1643, 0.2845], ["O", 0.8327, 0.1436, 0.4069], ["Al", 0.8577, 0.5844, 0.4704], ["Sr", 0.6113, 0.3856, 0.545], ["Al", 0.3657, 0.4021, 0.6103], ["O", 0.7508, 0.0582, 0.6567], ["O", 0.1256, 0.7069, 0.7139], ["Sr", 0.7374, 0.1568, 0.4966], ["Sr", 0.1891, 0.536, 0.6705], ["O", 0.9231, 0.3384, 0.3342], ["O", 0.4977, 0.3741, 0.6376], ["Sr", 0.9373, 0.4018, 0.5771], ["Sr", 0.3432, 0.7841, 0.288], ["O", 0.7099, 0.6068, 0.4834], ["O", 0.8459, 0.8427, 0.2573], ["Sr", 0.6721, 0.3101, 0.6674], ["O", 0.0467, 0.6368, 0.3138], ["O", 0.8458, 0.2302, 0.9266], ["Sr", 0.2871, 0.1118, 0.6003], ["Sr", 0.2435, 0.324, 0.2716], ["O", 0.7149, 0.9908, 0.8087], ["O", 0.8138, 0.416, 0.4916], ["O", 0.7485, 0.2671, 0.8384], ["O", 0.5751, 0.5874, 0.2586], ["O", 0.4073, 0.8567, 0.3706], ["Al", 0.4733, 0.7758, 0.4785], ["O", 0.2912, 0.1887, 0.2036], ["Sr", 0.9225, 0.9708, 0.7766], ["O", 0.5552, 0.5752, 0.8861], ["O", 0.2353, 0.0107, 0.468], ["O", 0.0064, 0.2462, 0.4952], ["O", 0.4353, 0.7382, 0.7915], ["O", 0.4647, 0.0785, 0.6479], ["O", 0.2024, 0.2731, 0.6349], ["O", 0.9384, 0.3635, 0.6693], ["Al", 0.0737, 0.8371, 0.7094], ["O", 0.5996, 0.8698, 0.2822], ["Sr", 0.1709, 0.7666, 0.4133], ["O", 0.969, 0.9803, 0.4471], ["O", 0.453, 0.3163, 0.3058], ["Al", 0.904, 0.3305, 0.8739], ["Al", 0.468, 0.6689, 0.7374], ["Sr", 0.7479, 0.1857, 0.2652], ["Al", 0.763, 0.6537, 0.7619], ["O", 0.3708, 0.349, 0.5495], ["O", 0.0378, 0.3326, 0.8388], ["O", 0.6079, 0.6392, 0.7392], ["O", 0.4864, 0.4142, 0.428], ["Sr", 0.6841, 0.6148, 0.6557], ["O", 0.1962, 0.6377, 0.5887], ["Al", 0.2388, 0.0282, 0.2363], ["O", 0.6976, 0.2065, 0.5799], ["O", 0.7651, 0.542, 0.3159], ["O", 0.817, 0.5344, 0.6015], ["O", 0.7326, 0.7272, 0.3944], ["Sr", 0.5962, 0.1108, 0.9058], ["O", 0.7568, 0.2152, 0.7387], ["O", 0.8922, 0.7725, 0.7204], ["Al", 0.0629, 0.929, 0.4915], ["Sr", 0.2924, 0.4359, 0.4883], ["Al", 0.3872, 0.0039, 0.4852], ["O", 0.8914, 0.9882, 0.3496], ["O", 0.2149, 0.325, 0.9063], ["Sr", 0.6844, 0.4635, 0.8485], ["O", 0.006, 0.7462, 0.4875], ["Al", 0.442, 0.152, 0.3083], ["Al", 0.6074, 0.4604, 0.284], ["O", 0.2433, 0.2573, 0.8135], ["Al", 0.1062, 0.2205, 0.8555], ["O", 0.6684, 0.3866, 0.2364], ["O", 0.7297, 0.823, 0.6178], ["O", 0.5014, 0.7971, 0.6924], ["O", 0.9309, 0.5075, 0.8751], ["Sr", 0.3338, 0.5082, 0.8325], ["O", 0.4999, 0.029, 0.8036], ["Sr", 0.9096, 0.6496, 0.2374], ["Al", 0.5367, 0.0544, 0.5945], ["O", 0.3309, 0.055, 0.3566], ["Al", 0.9026, 0.8731, 0.3924], ["O", 0.4015, 0.5752, 0.6215], ["Al", 0.6895, 0.1355, 0.7936], ["O", 0.0255, 0.9523, 0.5508], ["Al", 0.3766, 0.6919, 0.5833], ["Al", 0.5977, 0.5939, 0.4324], ["O", 0.1472, 0.8522, 0.2129], ["Sr", 0.7451, 0.8109, 0.5318], ["O", 0.7986, 0.7219, 0.8208], ["Al", 0.0441, 0.48, 0.2974], ["Al", 0.9146, 0.6421, 0.3512], ["O", 0.5914, 0.1504, 0.3356], ["O", 0.1778, 0.9782, 0.7511], ["O", 0.0988, 0.2403, 0.3911], ["Sr", 0.9707, 0.0339, 0.6327], ["O", 0.7474, 0.4873, 0.7583], ["O", 0.4339, 0.6631, 0.5278], ["O", 0.3097, 0.5057, 0.7384], ["Sr", 0.2963, 0.2028, 0.4069], ["O", 0.9035, 0.5694, 0.4086], ["Sr", 0.2435, 0.2604, 0.7231], ["O", 0.5342, 0.8761, 0.8874], ["Sr", 0.0432, 0.7431, 0.5878], ["Sr", 0.751, 0.8467, 0.8813], ["O", 0.3983, 0.0457, 0.2566], ["O", 0.4403, 0.0669, 0.5435], ["Sr", 0.9546, 0.477, 0.7591], ["Sr", 0.2645, 0.0581, 0.8311], ["Al", 0.9603, 0.9997, 0.2893], ["O", 0.0092, 0.8214, 0.3651], ["Sr", 0.6362, 0.884, 0.3833], ["Al", 0.5302, 0.8886, 0.8246], ["O", 0.5086, 0.8775, 0.5966], ["O", 0.9537, 0.4373, 0.2375], ["Al", 0.4643, 0.0314, 0.381], ["Sr", 0.3767, 0.922, 0.7187], ["O", 0.4785, 0.6613, 0.4339], ["O", 0.6464, 0.9154, 0.4793], ["Al", 0.8653, 0.1934, 0.6957], ["H", 0.0183, 0.4385, 0.2134], ["H", 0.6087, 0.3503, 0.2081], ["H", 0.3792, 0.2255, 0.1865], ["H", 0.197, 0.8369, 0.1868], ["H", 0.418, 0.2758, 0.8997], ["H", 0.003, 0.5829, 0.8939], ["H", 0.499, 0.5335, 0.915], ["H", 0.1581, 0.3411, 0.9293]]}, "definitions": "The barrier for holes is the channel's valence edge less the insulator's, and that for electrons is the insulator's conduction edge less the channel's. By our own rule, the glass's valence edge passes over one filled level for every 20 anions, which in oxides usually puts it 0.2 to 0.7 eV under the highest, and with nitrogen can put it further. Its conduction edge passes over up to as many empty levels that are spread over fewer than ten atoms.", "run_times": ["r²SCAN and HSE06 on the channel in our DFT code, 2 runs (3 to 12 atoms): 22 to 28 s each on 16 vCPUs (AMD EPYC, Intel Xeon).", "melt, quench and vibrations of the glass with PET-MAD, 6 runs (108 atoms): 1,453 to 2,055 s each on 4 vCPUs (AMD EPYC).", "r²SCAN relaxation of the glass in our DFT code, 6 runs (108 atoms): 130 to 742 s each on 16 vCPUs (AMD EPYC).", "levels of the glass in our DFT code, once with HSE06 and twice with dielectric-dependent PBE0, 6 runs (108 atoms): 203 to 327 s each on 16 vCPUs (AMD EPYC).", "melt and quench of the film with PET-MAD, 16 runs (138 atoms): 808 to 5,448 s each on 4 vCPUs (AMD EPYC, Intel Xeon).", "relaxation of the sheet on the film with PET-MAD and D3, 16 runs (174 atoms): 375 to 2,332 s each on 4 vCPUs (AMD EPYC).", "r²SCAN+rVV10 relaxation of the stack in our DFT code, 16 runs (174 atoms): 80 to 173 s each on 16 vCPUs (AMD EPYC)."]}